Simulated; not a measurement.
{"molecule": "VH(OEt)3", "what": "How triethoxohydridovanadium ionises, takes up an electron and breaks into ions, in the gas", "formula": "C6H16O3V", "ligands": {"OEt": "ethoxo"}, "about": "Each species is calculated as one molecule in vacuum, in its lowest form found. Molecules are chosen to fill series, and some have never been made.", "series": ["The ions of VHX3, in the gas", "Ions by the loss of H from VHX3, in the gas", "Ions by the loss of X from VHX3, in the gas"], "method": {"program": "PySCF 2.15.1, with density fitting. Our own code converges most of its orbitals, by direct minimisation, moves the atoms, and does some of its sums in a faster order.", "structures": "Relaxed in ωB97X-D3(BJ) and def2-TZVP (def2-SVP on C and H past 12 atoms), with core potentials beyond Kr, and with diffuse s and p functions for an anion. Differences of its forces gave the harmonic vibrations. Hirshfeld's charges and spins rest on spherical, spin-restricted Hartree–Fock atoms in their ground configurations, with fractional fillings.", "search": "A neutral's shapes, conformers and spins were searched with the learned potential OrbMol-v2, and then with DFT. Each ion was relaxed in its likely spins, first in def2-SVP, from the neutral's structure, from forms that the potential proposed and, with up to 8 atoms, from stretched and bent ones. It's the lowest form that any start reached, even if its bonds changed. Other isomers weren't searched for, and may lie lower.", "energies": "Differences of single points on those structures, with all electrons and scalar relativity (X2C), in x2c-TZVPPall with diffuse s, p and d functions (on H, x2c-TZVPall with a diffuse s). Each electronic state is the lowest found in ωB97X-D3(BJ), and the other methods start from it. Open shells are unrestricted, and so is a singlet where that was found to lower it. The main method is ωB97M-V, whose VV10 term is added after convergence, and B2GP-PLYP is a double hybrid. Each species has the spin that is lowest in ωB97M-V, unless all three other functionals put another lower. PBE0, and r²SCAN more so, tend to spread a hole or an extra electron too widely, which makes such ions too stable. An anion counts only if it holds its electron, in ωB97M-V and at its own structure, since the energy of one that doesn't depends on the basis.", "shared_terms": "Every method's value includes the same spin–orbit shift, from two-component X2C with Boettger's screening, in a split-valence basis, with 30% exact and 70% non-collinear Slater exchange, whose spin part is scaled where a transition metal's spin would otherwise change. In tests that scaling itself lowered a state by up to 0.14 eV (2% of an ionisation energy), and which states had it isn't recorded. The shift can also miss much of a degenerate level's lowering, which matters most in small radicals of heavy metals. Adiabatic values and thresholds are for 0 K, with the same unscaled zero-point energies. Vertical ones have none. An affinity is positive where the anion lies below the neutral.", "neutrals_whose_search_was_refined_in_PBE0-D3(BJ)_in_dft": ["VH(OEt)3", "V(OEt)3", "OEt"]}, "checks_against_measurements": ["On 24 measured vertical ionisation energies of transition metals' compounds (d⁰ and d¹⁰ halides and oxides, metallocenes and two carbonyls), ωB97M-V is off by a mean of 0.22 eV (2.3%), which passes the limit of 5% that was set beforehand, as do its trends. It had no case like this one, so this counts as unchecked.", "On 23 measured adiabatic ionisation energies of transition metals' compounds (small oxides, carbonyls, Cp compounds and three monofluorides), ωB97M-V is off by a mean of 0.22 eV (2.9%), which passes the limit of 5% that was set beforehand, as do its trends. It had no case like this one, so this counts as unchecked.", "On 36 measured adiabatic electron affinities of transition metals' compounds (mostly oxides and carbonyls, with only two halides), ωB97M-V is off by a mean of 0.20 eV (9.8%), which passes the limit of 12% that was set beforehand, as do its trends. It had no case like this one, so this counts as unchecked.", "On 14 measured vertical detachment energies (two thirds of them of metal halides' closed-shell anions), ωB97M-V is off by a mean of 0.13 eV (2.7%), but that is too few to judge. It gave no value for 1 more. Its mean signed error is -2.0%, and its largest is 0.22 eV. Its differences between related molecules are 17% off, and 5 of the 5 that are clearly not zero have the right sign. The other methods' mean errors are PBE0-D3(BJ) 11.1% on 14, r²SCAN-D4 15.0% on 14, B2GP-PLYP-D3(BJ) 5.4% on 14, CCSD(T) 1.2% on 14.", "On 16 measured thresholds of dissociative ionisation (of halomethanes, three hydrides and three carbonyls), ωB97M-V is off by a mean of 0.25 eV (2.1%), which passes the limit of 3% that was set beforehand, as do its trends. It had no case like this one, so this counts as unchecked.", "Vertical affinities and the other thresholds have no check of their own."], "check_of_the_search": "120 of these molecules, of up to 25 atoms, were drawn at random and calculated again from other starts, with twice the search. Of 63 main-group ones, 59 kept their ionisation energies and adiabatic affinity within 0.05 eV (about 0.5% of an ionisation energy), and in 1 a value changed by over 0.2 eV or only one search found the ion. Of 57 with a transition metal, 54 kept their ionisation energies and adiabatic affinity within 0.05 eV (about 0.5% of an ionisation energy), and in none a value changed by over 0.2 eV or only one search found the ion.", "check_in_a_second_code": "Psi4 1.11 repeated ωB97M-V's single points for 56 small molecules drawn at random, from its own first guess and with no search for the electronic state. Of 99 adiabatic ionisation energies and affinities, 88 agree within 0.02 eV (about 0.2% of an ionisation energy, or 1% of an affinity), and 9 differ by over 0.1 eV. In 8 of those Psi4's total energies are the higher, as they would be if it stopped in a higher state. The median difference is 0.3 meV. ", "doubts": ["Some of these results are doubtful; see the notes after them."], "ionisation": {"vertical_ionisation_energy": {"eV": {"ωB97M-V": 7.71, "PBE0-D3(BJ)": 7.51, "r²SCAN-D4": 6.98, "B2GP-PLYP-D3(BJ)": 6.86}, "agreement": "They agree on its sign, and span 0.85 eV (11% of ωB97M-V's).", "of_which_eV": {"spin–orbit": 0.0}}, "adiabatic_ionisation_energy": {"the_ion_is": "rearranged", "eV": {"ωB97M-V": 6.09, "PBE0-D3(BJ)": 6.07, "r²SCAN-D4": 6.44, "B2GP-PLYP-D3(BJ)": 6.2}, "agreement": "They agree on its sign, and span 0.37 eV (6% of ωB97M-V's).", "of_which_eV": {"zero-point": 0.13, "spin–orbit": 0.0}}, "the_ion's_relaxation_from_the_neutral's_structure_in_ωB97M-V_eV": -1.75, "the_orbital_that_is_emptied_in_ωB97M-V": {"percent_on": {"V 3d": 81, "O 2p": 12, "beyond the free atoms' filled and partly filled shells": 4}, "rms_radius_Å": 1.1, "without_that_electron_it_is_a": "singlet"}, "notes": ["VH(OEt)3⁺ has 1 stretched or broken V–H bond (2.69 Å) and 1 new O–H contact at a bonding distance (0.97 Å).", "A spectrum is unlikely to show the adiabatic value, since that form is so unlike the neutral, and a barrier may lie between them.", "In the search's def2-SVP, the lowest form with the neutral's bonds is a singlet 1.1 eV higher, which may not be a minimum."]}, "attachment": {"vertical_electron_affinity": {"eV": {"ωB97M-V": 0.59, "PBE0-D3(BJ)": 0.44, "r²SCAN-D4": 0.26, "B2GP-PLYP-D3(BJ)": 0.24}, "agreement": "They agree on its sign, and span 0.35 eV (59% of ωB97M-V's).", "of_which_eV": {"spin–orbit": 0.0}}, "adiabatic_electron_affinity": {"eV": {"ωB97M-V": 1.63, "PBE0-D3(BJ)": 1.47, "r²SCAN-D4": 1.2, "B2GP-PLYP-D3(BJ)": 1.26}, "agreement": "They agree on its sign, and span 0.43 eV (26% of ωB97M-V's).", "of_which_eV": {"zero-point": 0.12, "spin–orbit": 0.0}}, "anion's_vertical_detachment_energy": {"eV": {"ωB97M-V": 2.43, "PBE0-D3(BJ)": 2.24, "r²SCAN-D4": 1.92, "B2GP-PLYP-D3(BJ)": 2.06}, "agreement": "They agree on its sign, and span 0.51 eV (21% of ωB97M-V's).", "of_which_eV": {"spin–orbit": -0.01}}, "the_ion's_relaxation_from_the_neutral's_structure_in_ωB97M-V_eV": -0.92, "the_extra_electron's_orbital_in_the_relaxed_anion_in_ωB97M-V": {"percent_on": {"V 3d": 88, "O 2p": 6, "beyond the free atoms' filled and partly filled shells": 4}, "rms_radius_Å": 1.1, "without_that_electron_it_is_a": "doublet"}}, "breaking": {"a_threshold_is": "The least energy that an electron has to bring, for two parts at rest in their lowest forms. An ion can appear later than that, since no barrier or rate of breaking is calculated, and attachment happens only at the molecule's resonances, which aren't calculated either. A negative threshold means that the step gives out energy. To break a bond into neutrals or an ion pair, an electron usually has to excite the molecule first, which can take several eV more than the energy given. Only the breaks that are listed were calculated, and another, such as one within a ligand or the loss of H2 or HX, may need less.", "breaks": [{"parts": [{"species": "V(OEt)3", "name": "triethoxovanadium", "spins": {"V(OEt)3": "triplet", "V(OEt)3⁺": "doublet", "V(OEt)3⁻": "quartet"}, "in_ωB97M-V_eV": {"adiabatic ionisation energy": 6.58, "adiabatic electron affinity": 0.87}}, {"species": "H", "name": "hydrogen atom", "spins": {"H": "doublet", "H⁺": "singlet", "H⁻": "singlet"}, "in_ωB97M-V_eV": {"adiabatic ionisation energy": 13.45, "adiabatic electron affinity": 0.76}}], "thresholds": [{"bond dissociation energy at 0 K": "VH(OEt)3 → V(OEt)3 + H", "eV": {"ωB97M-V": 2.13, "PBE0-D3(BJ)": 2.07, "r²SCAN-D4": 2.4, "B2GP-PLYP-D3(BJ)": 2.29}, "agreement": "They agree on its sign, and span 0.33 eV (15% of ωB97M-V's).", "of_which_eV": {"zero-point": -0.22, "spin–orbit": 0.0}}, {"dissociative ionisation": "e⁻ + VH(OEt)3 → V(OEt)3⁺ + H + 2 e⁻", "eV": {"ωB97M-V": 8.71, "PBE0-D3(BJ)": 8.47, "r²SCAN-D4": 8.37, "B2GP-PLYP-D3(BJ)": 8.31}, "agreement": "They agree on its sign, and span 0.40 eV (5% of ωB97M-V's).", "of_which_eV": {"zero-point": -0.18, "spin–orbit": 0.0}, "dissociation_energy_of_VH(OEt)3⁺_into_these_in_ωB97M-V_eV": 2.62}, {"dissociative ionisation": "e⁻ + VH(OEt)3 → V(OEt)3 + H⁺ + 2 e⁻", "eV": {"ωB97M-V": 15.59, "PBE0-D3(BJ)": 15.71, "r²SCAN-D4": 16.0, "B2GP-PLYP-D3(BJ)": 15.87}, "agreement": "They agree on its sign, and span 0.41 eV (3% of ωB97M-V's).", "of_which_eV": {"zero-point": -0.22, "spin–orbit": 0.0}, "dissociation_energy_of_VH(OEt)3⁺_into_these_in_ωB97M-V_eV": 9.5}, {"dissociative attachment": "e⁻ + VH(OEt)3 → V(OEt)3⁻ + H", "eV": {"ωB97M-V": 1.26, "PBE0-D3(BJ)": 1.27, "r²SCAN-D4": 1.76, "B2GP-PLYP-D3(BJ)": 1.55}, "agreement": "They agree on its sign, and span 0.50 eV (40% of ωB97M-V's).", "of_which_eV": {"zero-point": -0.32, "spin–orbit": 0.0}, "dissociation_energy_of_VH(OEt)3⁻_into_these_in_ωB97M-V_eV": 2.89}, {"dissociative attachment": "e⁻ + VH(OEt)3 → V(OEt)3 + H⁻", "eV": {"ωB97M-V": 1.37, "PBE0-D3(BJ)": 1.49, "r²SCAN-D4": 1.72, "B2GP-PLYP-D3(BJ)": 1.78}, "agreement": "They agree on its sign, and span 0.41 eV (30% of ωB97M-V's).", "of_which_eV": {"zero-point": -0.22, "spin–orbit": 0.0}, "dissociation_energy_of_VH(OEt)3⁻_into_these_in_ωB97M-V_eV": 3.0}, {"ion pair": "e⁻ + VH(OEt)3 → V(OEt)3⁺ + H⁻ + e⁻", "eV": {"ωB97M-V": 7.95, "PBE0-D3(BJ)": 7.89, "r²SCAN-D4": 7.69, "B2GP-PLYP-D3(BJ)": 7.8}, "agreement": "They agree on its sign, and span 0.26 eV (3% of ωB97M-V's).", "of_which_eV": {"zero-point": -0.18, "spin–orbit": 0.0}}]}, {"parts": [{"species": "VH(OEt)2", "name": "diethoxohydridovanadium", "spins": {"VH(OEt)2": "triplet", "VH(OEt)2⁺": "doublet", "VH(OEt)2⁻": "quartet"}, "in_ωB97M-V_eV": {"adiabatic ionisation energy": 7.42, "adiabatic electron affinity": 0.79}}, {"species": "OEt", "name": "ethoxyl radical", "spins": {"OEt": "doublet", "OEt⁺": "singlet", "OEt⁻": "singlet"}, "in_ωB97M-V_eV": {"adiabatic ionisation energy, to OEt⁺ (rearranged)": 6.28, "adiabatic electron affinity": 1.55}, "notes": ["OEt⁺ has 1 stretched or broken C–H bond (1.89 Å) and 1 new O–H contact at a bonding distance (0.98 Å).", "In the search's def2-SVP, the lowest form with the neutral's bonds is a triplet 3.9 eV higher, which may not be a minimum."]}], "thresholds": [{"bond dissociation energy at 0 K": "VH(OEt)3 → VH(OEt)2 + OEt", "eV": {"ωB97M-V": 3.2, "PBE0-D3(BJ)": 3.17, "r²SCAN-D4": 3.51, "B2GP-PLYP-D3(BJ)": 3.52}, "agreement": "They agree on its sign, and span 0.35 eV (11% of ωB97M-V's).", "of_which_eV": {"zero-point": -0.22, "spin–orbit": 0.0}}, {"dissociative ionisation": "e⁻ + VH(OEt)3 → VH(OEt)2⁺ + OEt + 2 e⁻", "eV": {"ωB97M-V": 10.62, "PBE0-D3(BJ)": 10.48, "r²SCAN-D4": 10.47, "B2GP-PLYP-D3(BJ)": 10.57}, "agreement": "They agree on its sign, and span 0.15 eV (1% of ωB97M-V's).", "of_which_eV": {"zero-point": -0.16, "spin–orbit": 0.0}, "dissociation_energy_of_VH(OEt)3⁺_into_these_in_ωB97M-V_eV": 4.53}, {"dissociative ionisation": "e⁻ + VH(OEt)3 → VH(OEt)2 + OEt⁺ (rearranged) + 2 e⁻", "eV": {"ωB97M-V": 9.47, "PBE0-D3(BJ)": 9.58, "r²SCAN-D4": 9.95, "B2GP-PLYP-D3(BJ)": 9.81}, "agreement": "They agree on its sign, and span 0.48 eV (5% of ωB97M-V's).", "of_which_eV": {"zero-point": -0.1, "spin–orbit": 0.0}, "dissociation_energy_of_VH(OEt)3⁺_into_these_in_ωB97M-V_eV": 3.39}, {"dissociative attachment": "e⁻ + VH(OEt)3 → VH(OEt)2⁻ + OEt", "eV": {"ωB97M-V": 2.4, "PBE0-D3(BJ)": 2.46, "r²SCAN-D4": 2.87, "B2GP-PLYP-D3(BJ)": 2.91}, "agreement": "They agree on its sign, and span 0.51 eV (21% of ωB97M-V's).", "of_which_eV": {"zero-point": -0.32, "spin–orbit": 0.0}, "dissociation_energy_of_VH(OEt)3⁻_into_these_in_ωB97M-V_eV": 4.03}, {"dissociative attachment": "e⁻ + VH(OEt)3 → VH(OEt)2 + OEt⁻", "eV": {"ωB97M-V": 1.65, "PBE0-D3(BJ)": 1.71, "r²SCAN-D4": 2.01, "B2GP-PLYP-D3(BJ)": 1.92}, "agreement": "They agree on its sign, and span 0.36 eV (22% of ωB97M-V's).", "of_which_eV": {"zero-point": -0.21, "spin–orbit": 0.0}, "dissociation_energy_of_VH(OEt)3⁻_into_these_in_ωB97M-V_eV": 3.28}, {"ion pair": "e⁻ + VH(OEt)3 → VH(OEt)2⁻ + OEt⁺ (rearranged) + e⁻", "eV": {"ωB97M-V": 8.68, "PBE0-D3(BJ)": 8.86, "r²SCAN-D4": 9.31, "B2GP-PLYP-D3(BJ)": 9.2}, "agreement": "They agree on its sign, and span 0.63 eV (7% of ωB97M-V's).", "of_which_eV": {"zero-point": -0.2, "spin–orbit": 0.0}}]}], "notes": ["In ωB97M-V the lowest dissociative ionisation here is e⁻ + VH(OEt)3 → V(OEt)3⁺ + H + 2 e⁻, at 8.71 eV. It's the lowest in the other methods too.", "In ωB97M-V the lowest dissociative attachment here is e⁻ + VH(OEt)3 → V(OEt)3⁻ + H, at 1.26 eV. Another is lower in r²SCAN-D4."]}, "structures": [{"species": "VH(OEt)3", "spin": "doublet", "⟨S²⟩_in_ωB97M-V": 0.76, "in_ωB97X-D3(BJ)": {"parts": [{"part": "V", "count": 1, "Hirshfeld_charge_e": 0.49, "Hirshfeld_spin": 0.95}, {"part": "H", "count": 1, "distances_Å": {"V–H": 1.627}, "Hirshfeld_charge_e": -0.13, "Hirshfeld_spin": 0.0}, {"part": "OEt", "count": 2, "distances_Å": {"V–O": 1.748}, "Hirshfeld_charge_e": -0.11, "Hirshfeld_spin": 0.0}, {"part": "OEt", "count": 1, "distances_Å": {"V–O": 1.777}, "Hirshfeld_charge_e": -0.16, "Hirshfeld_spin": 0.05}], "angles_degrees": {"H–V–O": [100, 105], "O–V–O": [110, 114, 121]}, "zero_point_energy_eV": 5.976, "atoms_Å": "V 0.000 0.000 0.000; H -1.136 -1.026 -0.550; C -1.336 1.611 -3.037; C -0.424 2.125 -1.935; O 0.320 1.068 -1.347; H -0.751 1.094 -3.812; H -2.072 0.900 -2.631; H -1.878 2.448 -3.507; H -1.009 2.638 -1.150; H 0.301 2.852 -2.340; C -3.275 1.277 0.670; C -2.291 0.669 1.656; O -0.949 0.855 1.235; H -3.075 2.351 0.535; H -4.310 1.160 1.030; H -3.193 0.779 -0.310; H -2.396 1.148 2.646; H -2.500 -0.407 1.789; C 0.235 -2.003 2.641; C 1.459 -1.895 1.745; O 1.257 -1.031 0.641; H -0.032 -1.020 3.058; H -0.628 -2.386 2.072; H 0.432 -2.694 3.475; H 1.735 -2.885 1.345; H 2.324 -1.517 2.316"}}, {"species": "VH(OEt)3⁺", "spin": "triplet", "⟨S²⟩_in_ωB97M-V": 2.01, "spins_relaxed": ["singlet", "triplet"], "starts_relaxed": {"by the learned potential": 80, "by DFT": 6}, "in_ωB97X-D3(BJ)": {"parts": [{"part": "V", "count": 1, "Hirshfeld_charge_e": 0.58, "Hirshfeld_spin": 1.96}, {"part": "H", "count": 1, "distances_Å": {"V–H": 2.687}, "Hirshfeld_charge_e": 0.23, "Hirshfeld_spin": 0.01}, {"part": "OEt", "count": 2, "distances_Å": {"V–O": 1.715}, "Hirshfeld_charge_e": -0.01, "Hirshfeld_spin": -0.01}, {"part": "OEt", "count": 1, "distances_Å": {"V–O": 2.016}, "Hirshfeld_charge_e": 0.21, "Hirshfeld_spin": 0.06}], "angles_degrees": {"H–V–O": [17, 112], "O–V–O": [113, 134]}, "zero_point_energy_eV": 6.105, "atoms_Å": "V 0.000 0.000 0.000; H 1.724 -1.807 0.990; C -1.169 1.391 -3.245; C 0.194 0.770 -3.005; O 0.331 0.361 -1.644; H -1.973 0.670 -3.032; H -1.312 2.282 -2.614; H -1.258 1.701 -4.297; H 1.007 1.483 -3.215; H 0.349 -0.122 -3.632; C -3.609 0.844 0.313; C -2.698 0.475 1.468; O -1.376 0.201 1.004; H -3.242 1.745 -0.204; H -4.622 1.055 0.688; H -3.678 0.019 -0.412; H -2.624 1.293 2.203; H -3.053 -0.426 1.993; C 2.248 1.364 1.595; C 2.582 -0.105 1.696; O 1.556 -0.855 0.955; H 2.263 1.711 0.548; H 1.270 1.588 2.052; H 3.003 1.949 2.141; H 2.563 -0.463 2.736; H 3.554 -0.340 1.239"}}, {"species": "VH(OEt)3⁻", "spin": "triplet", "⟨S²⟩_in_ωB97M-V": 2.01, "spins_relaxed": ["singlet", "triplet"], "electronic_energies_of_other_low_spins_over_this_one_eV": {"singlet": {"ωB97M-V": 0.52, "PBE0-D3(BJ)": 0.5, "r²SCAN-D4": 0.56, "B2GP-PLYP-D3(BJ)": 0.54, "note": "This is a mixture of spins (⟨S²⟩ is 1.00 in ωB97M-V), so the pure singlet's gap may differ much. It's probably about twice as large."}}, "starts_relaxed": {"by the learned potential": 44, "by DFT": 4}, "in_ωB97X-D3(BJ)": {"parts": [{"part": "V", "count": 1, "Hirshfeld_charge_e": 0.35, "Hirshfeld_spin": 1.86}, {"part": "H", "count": 1, "distances_Å": {"V–H": 1.716}, "Hirshfeld_charge_e": -0.2, "Hirshfeld_spin": 0.01}, {"part": "OEt", "count": 3, "distances_Å": {"V–O": 1.869}, "Hirshfeld_charge_e": -0.38, "Hirshfeld_spin": 0.04}], "angles_degrees": {"H–V–O": [101], "O–V–O": [116]}, "zero_point_energy_eV": 5.861, "atoms_Å": "V 0.000 0.000 0.000; H -0.457 -1.650 0.116; C 1.753 -1.751 -2.550; C 0.510 -0.885 -2.758; O 0.418 0.137 -1.816; H 2.661 -1.127 -2.583; H 1.705 -2.232 -1.560; H 1.834 -2.536 -3.324; H -0.387 -1.540 -2.730; H 0.544 -0.444 -3.779; C -3.517 -0.147 -0.482; C -2.814 0.287 0.804; O -1.567 0.855 0.555; H -3.625 0.712 -1.165; H -4.521 -0.563 -0.274; H -2.913 -0.915 -0.991; H -3.455 1.025 1.336; H -2.728 -0.594 1.476; C 0.947 -1.137 3.235; C 1.891 -0.932 2.050; O 1.442 0.064 1.187; H 0.817 -0.192 3.787; H -0.042 -1.456 2.867; H 1.331 -1.905 3.931; H 2.010 -1.901 1.520; H 2.899 -0.659 2.435"}}], "notes_on_the_results": {"doubts": ["OEt keeps 1 imaginary mode, of up to 64i cm⁻¹, which pushing the atoms that way didn't remove."]}, "run_times": ["ωB97X-D3(BJ) relaxations of a neutral species, with its vibrations, and its single points in four functionals and with spin–orbit coupling, and its ions at that structure, its Hartree–Fock orbitals and its dipole in small fields, in PySCF, 2 runs (25 to 26 atoms): 2,514 to 4,434 s each on 16 vCPUs (AMD EPYC, Intel Xeon).", "search over the ions' shapes, conformers and spins, with the learned potential OrbMol-v2, 4 runs (8 to 26 atoms): 68 to 306 s each on 4 vCPUs (AMD EPYC, Intel Xeon).", "ωB97X-D3(BJ) relaxations of a cation, with its vibrations, and its single points in four functionals and with spin–orbit coupling, in PySCF, 2 runs (25 to 26 atoms): 2,261 to 2,497 s each on 16 vCPUs (AMD EPYC, Intel Xeon).", "ωB97X-D3(BJ) relaxations of an anion, with its vibrations, and its single points in four functionals and with spin–orbit coupling, in PySCF, 2 runs (25 to 26 atoms): 2,521 to 4,655 s each on 16 vCPUs (Intel Xeon).", "ωB97X-D3(BJ) relaxations of a neutral species, with its vibrations, and its single points in four functionals and with spin–orbit coupling, and its ions at that structure, its Hartree–Fock orbitals and its dipole in small fields, in PySCF, 2 runs (1 to 8 atoms): 6 to 363 s each on 4 vCPUs (AMD EPYC).", "ωB97X-D3(BJ) relaxations of a cation, with its vibrations, and its single points in four functionals and with spin–orbit coupling, in PySCF, 2 runs (1 to 8 atoms): 4 to 271 s each on 4 vCPUs (AMD EPYC).", "ωB97X-D3(BJ) relaxations of an anion, with its vibrations, and its single points in four functionals and with spin–orbit coupling, in PySCF, 2 runs (1 to 8 atoms): 4 to 289 s each on 4 vCPUs (AMD EPYC).", "search over shapes, conformers and spins, with the learned potential OrbMol-v2 (18 atoms): 39 s on 4 vCPUs (AMD EPYC).", "ωB97X-D3(BJ) relaxations of a neutral species, with its vibrations, and its single points in four functionals and with spin–orbit coupling, and its ions at that structure, its Hartree–Fock orbitals and its dipole in small fields, in PySCF (18 atoms): 2,549 s on 8 vCPUs (AMD EPYC).", "ωB97X-D3(BJ) relaxations of a cation, with its vibrations, and its single points in four functionals and with spin–orbit coupling, in PySCF (18 atoms): 1,457 s on 8 vCPUs (AMD EPYC).", "ωB97X-D3(BJ) relaxations of an anion, with its vibrations, and its single points in four functionals and with spin–orbit coupling, in PySCF (18 atoms): 2,357 s on 8 vCPUs (AMD EPYC)."]}